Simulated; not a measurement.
{"material": "amorphous SiO₂/largely crystalline HfO₂ with an oxide layer of 50% Dy and 50% Ge", "family": "dipole layers between amorphous silica and largely crystalline hafnia", "design": {"dopant": "Ge", "codopant": "Dy", "share": 50}, "added_cations_1e14_per_cm2": {"Dy": 3.63, "Ge": 3.63}, "method": "Learned potentials made this structure. NEP89 quenched the two films, and PET-MAD relaxed them, and then, with every mass set to 25 u, melted the middle of the stack at 5000 K, held it at 3200 K for 4.5 ps, cooled it to 1400 K in 9 ps and then to 100 K, and relaxed it. r²SCAN in our DFT code at 500 eV (PAW, Γ point, dipole correction) then relaxed it for up to 12 steps, towards 0.12 eV/Å. Atoms tagged 0 stayed where the potentials put them, and those tagged 2 moved as one body. The undoped stacks' and crystalline oxides' values were calculated beforehand in our DFT code, with the same PAW files. A threshold shift is the vacuum step of a blank, which is the same stack with a layer of HfO₂, less this stack's. The learned potential is poor for open 4f shells, so it melted Y in place of Dy, and only the DFT relaxation tells the two apart. There Dy is trivalent, with its 4f electrons held in the core, so their levels are left out of the gap.", "check_against_measurements": "This method missed its check: for six elements, differences between mean shifts were 0.32 V off, where 0.25 was allowed and predicting no change gives 0.44. That supports a large change's direction, and not its size. The other quantities are unchecked. Measured with Dy alone, in other stacks: about −0.25 V from a 1 nm cap, of which an unknown share reached the interface (Van Elshocht et al., Journal of Vacuum Science and Technology B 27, 209, 2009). No measured shift was compared for Ge.", "limits": "There is no silicon channel, gate metal or fixed charge, and the layer was put at the interface by hand. The potentials have no explicit long-range electrostatics. PET-MAD's energies favour large dipoles more than r²SCAN's do, so it probably exaggerates differences between layers. The slab's free faces can set its gap. The melt's height is fixed by an assumed volume for each oxide, which the added thickness mostly repeats.", "note": "This is one small glass. Its step scatters from glass to glass by 0.6 to 1.2 V, depending on the layer, so only the mean of many is a prediction. A state's shares are as our DFT code divides it among the atoms, and another division would give other shares.", "caution": "Some of these results are doubtful; see the notes after them.", "zero_of_the_shifts": "The blank only adds HfO₂ to HfO₂, which should shift nothing, yet its vacuum step lies 0.26 ± 0.05 V from that of the stack with no layer, for an unknown cause. So the zero of these shifts is unsure by about that much, and those from the blank were mostly more negative than the measured ones. This layer's mean shift is negative from the blank and positive from the stack with no layer, so the calculation doesn't show which way it moves a threshold.", "threshold_shift_of_all_cells_V": {"mean": -0.188, "standard_error": 0.068, "cells": 127, "mean_from_the_stack_with_no_layer": 0.074}, "r2SCAN": {"vacuum_step_hafnia_less_silica_eV": -1.472, "slab_gap_eV": 4.076, "highest_filled_state_shares": {"O": 0.95, "Si": 0.0, "Hf": 0.05, "Ge": 0.0, "Dy": 0.0}, "lowest_empty_state_shares": {"O": 0.45, "Si": 0.0, "Hf": 0.53, "Ge": 0.01, "Dy": 0.02}, "threshold_shift_V": -0.383, "largest_force_left_eV_per_angstrom": 0.109, "dopants": {"Dy": {"effective_coordination_number": 5.43, "oxygen_bond_angstrom": 2.263, "share_of_its_oxygens_on_Si": 0.48, "share_of_its_oxygens_on_Hf": 0.57}, "Ge": {"effective_coordination_number": 4.15, "oxygen_bond_angstrom": 1.767, "share_of_its_oxygens_on_Si": 0.38, "share_of_its_oxygens_on_Hf": 0.5}}, "Si_O_Si_bridges": 41, "oxygens_on_one_Si": 14, "O_O_bonds": 0}, "structure_from_the_learned_potentials": {"cell_angstrom": [10.5, 10.5, 29.0], "elements": "O O O O O O O O O O Si O O Si O Si O Si Si Si O O Si O Si Si O O O O O O O O O Si Si Si Si O O O O Si Si Si Si O O O O O O Si O Si Si Si O Si Si O O O Si O O O O O O O Hf O O Hf O O O Hf Hf O Hf O Hf Hf Hf Hf O Hf O O Hf O O O Hf Hf Hf O O O O O O O O O O O O Hf Hf O Hf Hf O O O Hf O O Hf O O O O O Hf O O O O O O Hf O O Hf O O O O Hf Ge Ge O Dy Ge O O Dy O O Dy O Ge O Dy O O O O O O O", "tags": "0000001010011001100101110011100000010111111100110101001010111010101111111112112222111122112121221122222111122212112212111111212121221221221122221111111111111111111111", "positions_angstrom": [[5.554, 1.892, 6.181], [6.562, 4.452, 5.673], [10.26, 9.547, 7.618], [0.335, 1.472, 8.737], [4.855, 10.169, 7.546], [3.696, 0.195, 5.205], [8.098, 3.764, 9.461], [0.95, 10.071, 5.292], [0.014, 3.907, 13.596], [6.982, 8.707, 7.646], [5.445, 3.518, 6.475], [1.968, 9.492, 12.423], [3.91, 0.513, 11.681], [2.313, 3.588, 6.109], [0.058, 5.784, 7.884], [3.65, 7.126, 9.743], [0.092, 0.406, 17.495], [0.138, 5.9, 6.27], [1.889, 1.726, 8.341], [4.448, 8.302, 14.736], [4.656, 7.613, 8.451], [2.345, 6.651, 8.917], [1.388, 4.458, 14.208], [7.465, 0.016, 11.821], [2.177, 0.62, 5.665], [10.296, 10.442, 8.947], [7.695, 4.044, 12.269], [1.438, 1.48, 11.662], [9.984, 10.489, 12.509], [8.821, 9.131, 5.588], [3.919, 3.954, 6.017], [5.776, 3.847, 8.065], [0.394, 7.495, 5.92], [2.238, 0.575, 7.273], [6.264, 9.827, 5.405], [3.538, 9.443, 11.985], [7.304, 8.705, 6.033], [2.977, 1.732, 11.116], [0.878, 6.014, 9.26], [8.338, 8.336, 10.702], [8.738, 0.093, 9.474], [6.386, 5.512, 10.203], [3.633, 8.476, 10.68], [3.525, 4.746, 11.984], [7.601, 5.665, 6.115], [6.919, 4.729, 8.869], [7.66, 9.773, 10.399], [4.412, 6.618, 14.657], [7.612, 5.646, 7.738], [3.79, 5.898, 10.852], [9.173, 5.46, 5.669], [8.337, 9.381, 14.139], [2.057, 3.175, 7.656], [10.387, 9.056, 6.076], [0.668, 9.899, 10.201], [5.102, 0.3, 6.061], [7.276, 5.442, 11.575], [5.566, 8.991, 8.411], [0.792, 4.684, 10.148], [0.864, 10.439, 11.727], [8.459, 0.168, 13.098], [7.103, 7.134, 5.578], [4.831, 4.549, 12.929], [1.957, 2.213, 5.243], [9.518, 7.346, 11.132], [1.336, 4.87, 5.759], [6.15, 9.566, 9.826], [8.826, 5.874, 11.164], [10.128, 7.632, 12.599], [0.176, 7.262, 10.049], [2.936, 1.545, 9.525], [4.422, 8.88, 13.228], [1.443, 9.965, 16.413], [8.275, 1.546, 13.797], [8.472, 7.372, 20.175], [1.302, 7.303, 22.263], [8.129, 6.086, 17.659], [6.043, 4.68, 18.55], [8.301, 5.937, 23.738], [10.052, 4.638, 23.367], [4.804, 2.054, 22.266], [4.804, 5.934, 23.735], [6.858, 6.315, 19.5], [8.234, 1.737, 20.205], [7.943, 3.944, 17.748], [10.164, 8.455, 19.585], [6.55, 9.887, 23.365], [6.554, 4.641, 23.366], [9.622, 2.918, 18.458], [6.855, 0.388, 19.604], [6.55, 8.414, 21.973], [8.337, 4.647, 19.762], [1.301, 2.052, 22.267], [1.083, 2.289, 20.134], [1.3, 8.743, 23.788], [8.3, 0.685, 23.742], [3.051, 6.414, 19.622], [10.088, 1.047, 19.324], [10.05, 9.888, 23.366], [3.052, 3.164, 21.981], [10.052, 3.164, 21.979], [8.298, 8.744, 23.785], [4.805, 3.494, 23.792], [2.755, 9.682, 18.001], [1.332, 7.338, 20.16], [6.664, 6.515, 12.65], [3.591, 7.096, 17.79], [4.798, 0.685, 23.738], [10.052, 8.414, 21.976], [3.052, 8.415, 21.976], [4.839, 1.007, 15.903], [8.301, 7.302, 22.26], [10.236, 4.191, 19.87], [9.061, 7.062, 15.251], [4.801, 7.302, 22.261], [3.053, 4.638, 23.368], [3.15, 1.849, 17.992], [1.302, 5.933, 23.736], [4.87, 6.926, 20.191], [4.612, 8.849, 17.552], [3.138, 4.656, 18.789], [3.284, 8.776, 15.73], [10.136, 6.044, 16.781], [4.864, 10.057, 19.294], [8.302, 3.495, 23.792], [0.996, 10.07, 19.854], [10.049, 5.885, 21.78], [2.205, 0.99, 15.486], [8.302, 2.052, 22.267], [7.485, 2.54, 16.198], [1.301, 3.492, 23.795], [3.044, 0.636, 21.781], [4.521, 1.962, 20.208], [3.052, 5.887, 21.781], [10.047, 0.636, 21.782], [2.977, 0.49, 19.557], [4.801, 8.742, 23.789], [6.549, 0.636, 21.781], [4.586, 3.271, 18.715], [6.902, 10.304, 17.381], [1.298, 0.684, 23.74], [6.553, 5.886, 21.778], [6.554, 3.165, 21.978], [3.05, 9.89, 23.366], [3.351, 2.12, 16.131], [6.368, 1.331, 16.682], [6.334, 2.043, 18.359], [8.401, 3.576, 14.383], [5.758, 5.649, 13.903], [6.725, 4.965, 15.098], [6.282, 7.85, 18.255], [3.304, 5.391, 16.369], [5.747, 8.554, 15.691], [2.269, 5.092, 12.964], [7.77, 8.256, 16.731], [0.499, 5.386, 18.512], [9.721, 8.254, 14.162], [9.306, 4.331, 16.279], [9.608, 3.655, 10.904], [4.424, 3.509, 16.633], [8.667, 9.909, 19.406], [3.39, 3.24, 11.403], [10.096, 7.996, 17.661], [2.478, 3.56, 15.114], [0.534, 8.981, 14.975], [1.224, 5.651, 15.417]]}, "structure_after_r2SCAN": {"cell_angstrom": [10.5, 10.5, 29.0], "elements": "O O O O O O O O O O Si O O Si O Si O Si Si Si O O Si O Si Si O O O O O O O O O Si Si Si Si O O O O Si Si Si Si O O O O O O Si O Si Si Si O Si Si O O O Si O O O O O O O Hf O O Hf O O O Hf Hf O Hf O Hf Hf Hf Hf O Hf O O Hf O O O Hf Hf Hf O O O O O O O O O O O O Hf Hf O Hf Hf O O O Hf O O Hf O O O O O Hf O O O O O O Hf O O Hf O O O O Hf Ge Ge O Dy Ge O O Dy O O Dy O Ge O Dy O O O O O O O", "tags": "0000001010011001100101110011100000010111111100110101001010111010101111111112112222111122112121221122222111122212112212111111212121221221221122221111111111111111111111", "positions_angstrom": [[5.554, 1.892, 6.181], [6.562, 4.452, 5.673], [10.26, 9.547, 7.618], [0.335, 1.472, 8.737], [4.855, 10.169, 7.546], [3.696, 0.195, 5.205], [8.082, 3.806, 9.52], [0.95, 10.071, 5.292], [-0.17, 4.167, 13.41], [6.982, 8.707, 7.646], [5.445, 3.518, 6.475], [1.948, 9.608, 12.414], [3.878, 0.645, 11.677], [2.313, 3.588, 6.109], [0.058, 5.784, 7.884], [3.604, 7.215, 9.721], [-0.125, 0.72, 17.255], [0.138, 5.9, 6.27], [1.889, 1.726, 8.341], [4.327, 8.497, 14.614], [4.656, 7.613, 8.451], [2.281, 6.733, 8.935], [1.181, 4.721, 14.075], [7.424, 0.223, 11.726], [2.177, 0.62, 5.665], [10.296, 10.442, 8.947], [7.514, 4.176, 12.253], [1.387, 1.576, 11.611], [9.939, 10.588, 12.449], [8.821, 9.131, 5.588], [3.919, 3.954, 6.017], [5.776, 3.847, 8.065], [0.394, 7.495, 5.92], [2.238, 0.575, 7.273], [6.264, 9.827, 5.405], [3.495, 9.568, 11.899], [7.304, 8.705, 6.033], [2.936, 1.847, 11.102], [0.818, 6.085, 9.269], [8.243, 8.432, 10.756], [8.726, 0.103, 9.424], [6.333, 5.589, 10.134], [3.554, 8.612, 10.585], [3.416, 4.879, 11.964], [7.601, 5.665, 6.115], [6.919, 4.729, 8.869], [7.616, 9.868, 10.367], [4.279, 6.811, 14.614], [7.612, 5.646, 7.738], [3.768, 6.02, 10.855], [9.173, 5.46, 5.669], [8.226, 9.598, 14.05], [2.057, 3.175, 7.656], [10.387, 9.056, 6.076], [0.66, 9.912, 10.204], [5.102, 0.3, 6.061], [7.157, 5.568, 11.537], [5.566, 8.991, 8.411], [0.725, 4.792, 10.205], [0.836, 10.528, 11.701], [8.414, 0.364, 13.001], [7.103, 7.134, 5.578], [4.649, 4.665, 13.001], [1.957, 2.213, 5.243], [9.438, 7.435, 11.103], [1.336, 4.87, 5.759], [6.114, 9.615, 9.81], [8.73, 5.976, 11.196], [10.093, 7.755, 12.542], [0.046, 7.336, 9.975], [2.945, 1.602, 9.52], [4.417, 8.969, 13.083], [1.25, 10.25, 16.225], [8.321, 1.768, 13.66], [8.197, 7.682, 19.98], [1.023, 7.605, 22.059], [7.896, 6.39, 17.485], [5.78, 4.988, 18.342], [8.023, 6.239, 23.535], [9.773, 4.94, 23.164], [4.526, 2.356, 22.062], [4.526, 6.236, 23.531], [6.582, 6.607, 19.312], [7.957, 2.037, 19.998], [7.682, 4.262, 17.559], [9.903, 8.757, 19.416], [6.271, 10.188, 23.161], [6.276, 4.943, 23.162], [9.364, 3.225, 18.28], [6.608, 0.676, 19.413], [6.272, 8.716, 21.769], [8.073, 4.948, 19.557], [1.022, 2.354, 22.063], [0.812, 2.596, 19.937], [1.022, 9.045, 23.584], [8.021, 0.987, 23.539], [2.769, 6.706, 19.409], [9.831, 1.35, 19.072], [9.771, 10.19, 23.162], [2.774, 3.465, 21.778], [9.773, 3.466, 21.776], [8.02, 9.045, 23.581], [4.527, 3.796, 23.588], [2.523, 9.985, 17.808], [1.069, 7.662, 19.97], [6.494, 6.638, 12.583], [3.325, 7.414, 17.614], [4.52, 0.986, 23.534], [9.773, 8.716, 21.772], [2.773, 8.717, 21.772], [4.605, 1.263, 15.742], [8.023, 7.604, 22.057], [9.972, 4.475, 19.702], [8.82, 7.267, 15.109], [4.522, 7.604, 22.057], [2.774, 4.94, 23.164], [2.869, 2.156, 17.772], [1.024, 6.235, 23.532], [4.584, 7.213, 19.994], [4.4, 9.156, 17.38], [2.904, 4.966, 18.543], [3.142, 9.053, 15.534], [9.924, 6.329, 16.641], [4.609, 10.375, 19.116], [8.024, 3.797, 23.589], [0.737, 10.397, 19.637], [9.77, 6.187, 21.576], [2.016, 1.226, 15.235], [8.023, 2.353, 22.064], [7.308, 2.753, 16.058], [1.022, 3.794, 23.592], [2.766, 0.938, 21.578], [4.208, 2.293, 20.006], [2.773, 6.189, 21.578], [9.769, 0.938, 21.579], [2.708, 0.808, 19.355], [4.523, 9.044, 23.585], [6.27, 0.938, 21.578], [4.333, 3.564, 18.491], [6.645, 10.581, 17.219], [1.02, 0.985, 23.536], [6.275, 6.188, 21.574], [6.276, 3.467, 21.775], [2.772, 10.191, 23.162], [3.114, 2.385, 15.927], [6.125, 1.604, 16.514], [6.053, 2.324, 18.181], [8.267, 3.779, 14.305], [5.615, 5.81, 13.878], [6.609, 5.164, 15.073], [6.051, 8.16, 18.108], [3.062, 5.656, 16.232], [5.602, 8.795, 15.565], [2.126, 5.302, 12.864], [7.592, 8.544, 16.605], [0.282, 5.68, 18.38], [9.572, 8.424, 14.051], [9.134, 4.604, 16.165], [9.56, 3.77, 11.028], [4.213, 3.776, 16.419], [8.428, 10.218, 19.172], [3.293, 3.369, 11.387], [9.849, 8.281, 17.505], [2.186, 3.803, 15.03], [0.388, 9.099, 14.896], [1.003, 5.932, 15.251]]}, "notes_on_the_results": {"known_limit": "Where our DFT code holds a lanthanide's 4f shell in the core, it uses pslibrary's PAW files with an added f projector. That projector was set by agreement with VASP, so a repeat in VASP isn't wholly independent. "}, "run_times": ["melt and quench of 2 cells with the learned potential PET-MAD, 64 runs (166 atoms): 1,964 to 5,375 s each on 4 vCPUs (AMD EPYC, Intel Xeon).", "r²SCAN relaxation in our DFT code, 128 runs (166 atoms): 105 to 1,311 s each on 16 vCPUs (AMD EPYC, Intel Xeon).", "HSE06 single point in our DFT code, 4 runs (166 atoms): 472 to 553 s each on 16 vCPUs (AMD EPYC)."]}